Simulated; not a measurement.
{"formula": "Sn4Bi3", "space_group": "R-3m", "property": "orbital make-up of the electronic states", "method": {"name": "r²SCAN+rVV10, with Löwdin's projections of the states", "program": "our DFT code", "known_error": "In our tests on 61 crystals, our DFT code and VASP agreed within 0.05 eV on a centre and 1 point on a share nine times in ten, but another choice of orbitals often changes a share by 10 to 60% of itself, and typically moves a centre by 0.1 eV, or by 0.3 for an early metal's d and 0.7 for a metal's p."}, "notes": ["Our DFT code projects the states on free atoms' orbitals, made orthogonal by Löwdin's method, and our own script averages over energy, so counts and shares are approximate.", "A shell's centre is the mean energy of the middle 80% of its filled states, over all its element's atoms, and its marks are the means around their 10% and 90% points. Its count includes its share of the bonds, so a formally empty shell has one too.", "Energies are from the Fermi level, and states are counted down to −17 eV. A shell may have gaps between its marks, so its centre is a mean and needn't be a level. Weight in a distant band can pull a mark far out, and the centre too.", "Densities of states are of both spins, and are converged to about 5%, except beside narrow peaks and in dips. Those at the Fermi level are averaged over about 0.1 eV, so beside a steep edge they take in its tail.", "The rest of the states lies in shells that aren't named, such as most elements' outer s, or in no orbital, as between the atoms.", "These states are calculated without spin–orbit coupling, which would split Bi 6p and Sn 5p."], "structure": {"cell": {"a": 4.432, "c": 37.944}, "sites": [["Sn", "6c", 0, 0, 0.143], ["Sn", "6c", 0, 0, 0.2861], ["Bi", "3a", 0, 0, 0], ["Bi", "6c", 0, 0, 0.4311]], "relaxed_in": "r²SCAN+rVV10", "starting_structure": "a calculated one from the Alexandria database"}, "values": {"filled_shells": {"Sn 5s": {"electrons_per_atom": 1.6, "centre_eV": -6.77, "lower_mark_eV": -9.8, "upper_mark_eV": -2.2}, "Sn 5p": {"electrons_per_atom": 2.3, "centre_eV": -2.94, "lower_mark_eV": null, "upper_mark_eV": -0.7}, "Bi 6s": {"electrons_per_atom": 1.8, "centre_eV": -10.87, "lower_mark_eV": -12.1, "upper_mark_eV": -5.6}, "Bi 6p": {"electrons_per_atom": 3.2, "centre_eV": -2.79, "lower_mark_eV": -7.2, "upper_mark_eV": -0.6}}, "states_at_the_fermi_level_per_eV_per_atom": 0.42, "mean_states_per_eV_per_atom_in_ranges_from_the_fermi_level": {"−1.5 to 0 eV": 0.58, "−0.3 to 0 eV": 0.46, "0 to 0.3 eV": 0.39, "0 to 1.5 eV": 0.47}, "shares_at_the_fermi_level_percent": {"Bi 6p": 41, "Sn 5p": 40, "Sn 5s": 13, "Bi 6s": 3, "the rest": 2}, "states_at_the_fermi_level_per_eV_per_atom_of_its_element": {"Sn 5s": 0.099, "Sn 5p": 0.3, "Bi 6s": 0.03, "Bi 6p": 0.4}}, "ground_state": {"method": "r²SCAN+rVV10", "program": "our DFT code", "energy_above_hull_meV_per_atom": 79, "magnetic_order": "none"}, "notes_on_the_results": {"notes": ["Part of Sn 5p lies far down, among the s bands, which pull its lower mark down to −9.4 eV, so that isn't given as a value.", "Within 1.5 eV of the Fermi level the density of states, per eV and atom and averaged over about 0.1 eV, is highest (0.66) at −1.20 eV. Within 1.5 eV of the Fermi level it is lowest (0.38) at +0.05 eV.", "The remaining notes are on the crystal's structure and ground state.", "The crystal's relaxation began in space group C2/m with 7 atoms in the primitive cell, and ended within 0.03 Å of the higher symmetry of space group R-3m."]}, "run_times": {"this_property": ["Our DFT code, r²SCAN+rVV10 single point with density of states (7 atoms, 9×9×9 k-mesh, 17×17×17 k-mesh for the density of states): 53 s on 16 vCPUs (Intel Xeon)."]}}